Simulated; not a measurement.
{"film": "amorphous In–Ga oxide (In:Ga = 1:5)", "defect": "one added O", "series": "Added O atoms in amorphous In–Ga oxide (In:Ga = 1:5), from site to site", "method": "Plane-wave PAW DFT in our DFT code, at the one k-point (¼, ¼, ¼) and at the film's own fixed lattice. r²SCAN found the structures, with the middle of a smooth cutoff at 330 eV in the searches and then at 540 eV. HSE06, DD-PBE0 and HISS are single points at those structures, at 510 eV. DD-PBE0 has 1/ε∞ = 0.298 of exact exchange, by the film's calculated ε∞, and HISS is a double range-separated hybrid. An even number of electrons was relaxed without spin, and then tested for a lower magnetic state in r²SCAN, but in the hybrids only at a peroxide's saddles with a narrow gap. \"HSE06, relaxed\" is no single point, but has each structure converged again in HSE06. At each charge DFT relaxed starting structures about the site. Where a first round of those gave a form of the wanted sort, with an even number of electrons, a learned potential proposed more. The lowest form of that sort was taken, which needn't be the lowest in the cell. Where hops were searched, it then settled, step by step, into any lower minimum that it reaches with its charge kept, either over less than 0.2 eV or, if that minimum is no hop away, by a way no higher than its lowest hop. The film wasn't annealed about it. At −2 the added O is an oxide ion like the rest, and is taken to be the one that is left over when all O are matched to the perfect film's sites by the least movement. At 0 two O are bonded, as a peroxide. The first starts lay within about 3.5 Å of the chosen O, and were followed wherever they relaxed to. The charge −1, which has one hole within 4.2 Å of the added O, was searched from their forms. A single hole counts as trapped if two atoms have at least 0.45 of its spin in r²SCAN, by Hirshfeld's moments. r²SCAN tends to spread a hole, and to distort the film too little about it. It may find none where a hybrid would, and the hybrids' single points may bind one too weakly. That, or a missed form, would make the correlation energy U too low. So a hole was also relaxed in HSE06 directly, with the metals pushed back from one O near the defect, and the spin set there. It began from r²SCAN's lowest minimum, or from the form with no hole, and r²SCAN's starts may include its result. In \"HSE06, relaxed\", levels and comparisons between sites take the lower of the two forms, unless that hole went over 4.2 Å away. Where it's over 0.1 eV the lower, those comparisons leave out the other methods' values that involve this charge, as a film's means always do. They leave out those values in every method where HSE06's hole didn't stay at the defect, and r²SCAN's lies over 0.2 eV above one that spread or went elsewhere. A formation energy has the Fermi level at the same method's conduction edge, counts O from ½O₂ at rest, and has Kumagai and Oba's correction for a charge's images. A level (q/q′) is the Fermi level at which those charges' lowest forms tie. Unless they say otherwise, levels are counted from the same method's conduction edge in the perfect cell, with its atoms at rest, so a positive one is in the band. The valence edge is that cell's highest filled level, and a level under it means that the holes would rather be in the band. Two charges' forms may lie at different places, and what is calculated from both then includes the energy of that move. The edges are from a 2×2×2 mesh through Γ. Electrons that spread over more than a quarter of the atoms are the band's, and give no value. Atoms' charges and spins, lengths and harmonic wavenumbers are r²SCAN's, the last with all but the defect's own atoms held. A free energy adds the ideal gases, those atoms' modes and an O₂'s spin states, less the chosen O's three modes for each O of the film that those atoms include or replace, and no other change in the film's vibrations or edges. To see whether the glass itself had relaxed, each of r²SCAN's forms was undone and relaxed, which can miss a gain. A form one hop away wasn't, and may include one. It's the end of a hop that was recorded, and others may end lower. In, Ga and Zn count as bonded to O, F or N within 2.65, 2.35 and 2.5 Å, and to Cl within 0.35 more. Two anions are bonded within 2.1 Å, or 2.3 with Cl. A metal's count of O leaves out an added O₂. Its bond to O is broken or made if it passes that length by 0.15 Å on both sides. Coordinates are in Å from the middle of the defect's anions, or from the O that has most of a lone hole, as are a form's distances to the chosen site and to other forms. The film's change leaves out any atom that is added or taken out, with its bonds.", "film's_making": "The film is modelled by 8 cubic, periodic and stoichiometric cells of 180 atoms, with no surface and no hydrogen of their own. A learned potential cooled each from a melt, at 10 K/ps from 1,900 to 700 K, at no pressure. r²SCAN relaxed the cells to zero pressure, though a cube keeps a shear stress of about 1 GPa, and aged them: it put a vacancy (neutral, and +2) or a proton at each O, or a hydride beside each metal atom, relaxed, undid that and relaxed again, and kept any form that was over 0.04 eV lower with no O–O or metal–metal bond. A wider search can still find lower ones. A sputtered or ALD film isn't made so, and its structure may differ.", "known_errors": "At 30 sites of ten such defects in three compositions, r²SCAN's search was repeated with up to twice the starts and other random shakes. Of their 55 forms, 51 kept their energy within 0.05 eV. The other four differed by 0.3 to 0.5 eV (20 to 35% of r²SCAN's mean gap), two each way, so a search can miss a lower form. In cells four times as large, relaxed again in r²SCAN at the lower cutoff and with no new search, 55 formation energies moved by 0.13 eV, and 39 levels by 0.12 (root mean squares; both about 9% of that gap). Those of charged added O, of two holes and of two trapped electrons moved by up to 0.5. At the same structures, 16 r²SCAN levels differed in VASP by 0.04 eV, and 47 formation energies by 0.08 (root mean squares; 3 and 6% of that gap). From each method's conduction edge, 27 two-electron levels of added O, and of N, F or Cl in an O's place, lay on average 0.60 eV higher in r²SCAN than in the RPA with G₀W₀'s edge, and 0.42 higher in HSE06 (20 and 14% of G₀W₀'s gap). DD-PBE0's and HISS's differed from the RPA's by 2 and 4% of it (root mean squares).", "lab_check": "No energy or level of this defect in an amorphous film was compared with a measurement, so those and their trends with composition are unchecked. We found no sound measured energy of a peroxide of In, Ga or Zn. In crystals, the enthalpies of making Li₂O₂, SrO₂ and BaO₂ from their metals' oxides and O₂ were compared with measured ones, at 298 K and with r²SCAN's harmonic modes. HSE06's were too high by 0.29 eV for each added O (a root mean square; 49% of their size), which misses our bar of 0.2 eV, DD-PBE0's by 49%, HISS's by 41% and r²SCAN's by 27%. HSE06's changes between metals were off by 17% of the measured changes, within our bar of 50%. HSE06's gap of amorphous InGaZnO₄ is 21% under measured ones, and DD-PBE0's and HISS's are 8 to 9% over.", "cell": {"atoms": "In12 Ga60 O108", "side_Å": 12.98, "film's_density_g/cm³": 5.5}, "site": "cell 8, site 99, an O that was chosen at random, apart from its cell's others", "cell's_gap_eV": {"r²SCAN": 1.92, "HSE06": 3.04, "DD-PBE0": 4.22, "HISS": 4.04, "HSE06, relaxed": 3.08}, "calculated_static_permittivity_in_the_correction": 11.8, "charges": [{"charge": "0", "starting_structures": "57", "it_is": "a peroxide ion", "bonds": ["O–O at 1.447 Å"], "its_anions": [{"atom": "O", "its_metals_(and_how_many_O_each_has)": "Ga at 1.97 Å (5 O), Ga at 2.01 Å (5 O)", "Bader_charge_e": -0.69}, {"atom": "O", "its_metals_(and_how_many_O_each_has)": "Ga at 1.92 Å (5 O), Ga at 2.02 Å (5 O)", "Bader_charge_e": -0.71}], "from_the_chosen_site_Å": 3.52, "film's_change": {"furthest_move": "O by 1.03 Å", "move_over_0.5_Å": "2 O and 1 Ga", "bonds_broken": "1 In–O and 3 Ga–O", "bonds_made": "1 In–O and 3 Ga–O"}, "atoms_within_3.5_Å_xyz": "O -0.61 0.08 -0.39; O 0.61 -0.08 0.39; Ga -2.00 -0.39 0.92; Ga -1.08 2.03 -0.37; Ga 2.32 -0.49 -0.37; Ga 1.15 1.07 1.96; O 1.34 -1.52 -1.83; O -1.09 -2.05 1.48; O 0.05 2.45 1.27; O 0.42 2.55 -1.36; O -2.56 1.46 0.54; O 2.75 0.97 0.99; O 0.97 -0.60 2.98; In -0.09 -0.91 -3.22; O -2.14 -0.78 -2.59; O 2.78 -1.91 0.79", "its_own_atoms'_wavenumbers_cm⁻¹": [978, 531, 458, 429, 316, 213], "formation_energy_eV": {"r²SCAN": 0.82, "HSE06": 0.98, "DD-PBE0": 0.98, "HISS": 0.94, "HSE06, relaxed": 0.98}, "to_add_for_a_free_energy_eV": {"against": "0.2 bar of O₂"}}, {"charge": "−1", "starting_structures": "18, of which 16 trapped their charge on other atoms", "its_anions": [{"atom": "O", "its_metals_(and_how_many_O_each_has)": "Ga at 1.92 Å (5 O), Ga at 2.00 Å (6 O), Ga at 2.06 Å (5 O)", "Bader_charge_e": -1.07, "spin": 0.39}], "atoms_with_at_least_0.1_of_the_hole's_spin": [{"atom": "O", "its_metals_(and_how_many_O_each_has)": "Ga at 1.92 Å (5 O), Ga at 2.00 Å (6 O), Ga at 2.06 Å (5 O)", "Bader_charge_e": -1.07, "spin": 0.39, "is_the_defect's_own_atom": true}, {"atom": "O", "its_metals_(and_how_many_O_each_has)": "Ga at 1.86 Å (4 O), Ga at 2.10 Å (6 O), In at 2.16 Å (5 O)", "Bader_charge_e": -1.09, "spin": 0.35, "from_the_first_Å": 2.3, "is_the_defect's_own_atom": false}, {"atom": "O", "its_metals_(and_how_many_O_each_has)": "Ga at 1.98 Å (5 O), Ga at 2.03 Å (5 O), In at 2.14 Å (5 O), Ga at 2.15 Å (5 O)", "Bader_charge_e": -1.26, "spin": 0.1, "from_the_first_Å": 2.4, "is_the_defect's_own_atom": false}], "from_the_chosen_site_Å": 1.91, "film's_change": {"furthest_move": "O by 0.77 Å", "move_over_0.5_Å": "1 O", "bonds_broken": "1 Ga–O", "bonds_made": "1 Ga–O"}, "atoms_within_3.5_Å_xyz": "O 0.00 0.00 0.00; Ga 1.57 1.05 -0.38; Ga -1.04 -0.46 -1.65; Ga 0.57 -1.95 0.37; O -2.30 -0.14 0.00; O 2.21 -0.83 0.44; O -0.32 -2.19 -1.22; O 0.60 0.15 -2.63; O -0.82 -0.22 2.72; O 0.74 2.61 -1.15; O 2.11 1.79 1.25; Ga -2.42 -0.30 1.85; O -1.74 1.37 -2.16; O -0.63 -2.63 1.75; Ga -0.08 1.89 -2.65; In 2.36 0.01 2.40", "formation_energy_eV": {"r²SCAN": 0.16, "HSE06": 0.41, "DD-PBE0": -0.07, "HISS": 0.04, "HSE06, relaxed": 0.36}, "of_which_the_images'_correction_in_r²SCAN_eV": 0.11, "the_hole_as_it_relaxed_in_HSE06_directly,_with_that_method's_lengths_and_spins": {"its_anions": [{"atom": "O", "its_metals_(and_how_many_O_each_has)": "Ga at 1.85 Å (4 O), Ga at 1.94 Å (5 O), In at 2.05 Å (6 O)", "spin": 0.07}], "atoms_with_at_least_0.1_of_the_hole's_spin": [{"atom": "O", "its_metals_(and_how_many_O_each_has)": "Ga at 1.85 Å (4 O), In at 2.20 Å (6 O)", "spin": 0.61, "is_the_defect's_own_atom": false}, {"atom": "O", "its_metals_(and_how_many_O_each_has)": "Ga at 1.94 Å (5 O), Ga at 2.00 Å (5 O), In at 2.12 Å (6 O)", "spin": 0.28, "from_the_first_Å": 2.31, "is_the_defect's_own_atom": false}], "from_the_chosen_site_Å": 5.01, "from_the_other_charges'_forms_Å": {"0": 4.0, "−2": 0.3}, "film's_change": {"furthest_move": "O by 1.33 Å", "move_over_0.5_Å": "4 O", "bonds_broken": "3 In–O and 1 Ga–O", "bonds_made": "4 In–O"}, "formation_energy_eV": {"HSE06, relaxed": 0.27}}}, {"charge": "−2", "starting_structures": "39", "it_is": "an oxide ion", "its_anions": [{"atom": "O", "its_metals_(and_how_many_O_each_has)": "Ga at 1.93 Å (5 O), Ga at 1.95 Å (5 O), Ga at 2.01 Å (5 O), In at 2.09 Å (6 O)", "Bader_charge_e": -1.33}], "from_the_chosen_site_Å": 5.3, "film's_change": {"furthest_move": "O by 1.37 Å", "move_over_0.5_Å": "4 O", "bonds_broken": "3 In–O and 1 Ga–O", "bonds_made": "5 In–O"}, "atoms_within_3.5_Å_xyz": "O 0.00 0.00 0.00; Ga -1.59 0.64 -0.87; Ga 0.81 -1.69 -0.54; Ga 1.75 0.71 0.71; In -0.88 -0.44 1.84; O 2.30 -0.58 -0.56; O -2.40 -0.62 0.32; O 1.07 0.30 2.39; O 1.32 2.31 -0.15; O -0.47 1.12 -2.38; O 0.49 -2.36 1.27; O -0.27 -1.76 -2.22; O -1.78 2.25 0.06; Ga 0.85 2.38 -1.95", "its_own_atoms'_wavenumbers_cm⁻¹": [633, 542, 455], "formation_energy_eV": {"r²SCAN": -1.68, "HSE06": -1.93, "DD-PBE0": -3.02, "HISS": -3.06, "HSE06, relaxed": -1.97}, "of_which_the_images'_correction_in_r²SCAN_eV": 0.45, "to_add_for_a_free_energy_eV": {"against": "0.2 bar of O₂", "100 °C": 0.42}}], "between_the_charges'_forms_in_r²SCAN_Å": {"0 and −1": 2.7, "0 and −2": 4.2, "−1 and −2": 3.4}, "levels_from_the_conduction_edge_eV": {"(0/−2)": {"r²SCAN": -1.25, "HSE06": -1.46, "DD-PBE0": -2.0, "HISS": -2.0, "HSE06, relaxed": -1.47}, "(0/−1)": {"r²SCAN": -0.65, "HSE06": -0.57, "DD-PBE0": -1.05, "HISS": -0.9, "HSE06, relaxed": -0.71}, "(−1/−2)": {"r²SCAN": -1.84, "HSE06": -2.34, "DD-PBE0": -2.95, "HISS": -3.1, "HSE06, relaxed": -2.24}}, "those_levels_over_the_valence_edge_eV": {"(0/−2)": {"r²SCAN": 0.67, "HSE06": 1.58, "DD-PBE0": 2.22, "HISS": 2.04, "HSE06, relaxed": 1.6}, "(0/−1)": {"r²SCAN": 1.26, "HSE06": 2.47, "DD-PBE0": 3.17, "HISS": 3.14, "HSE06, relaxed": 2.37}, "(−1/−2)": {"r²SCAN": 0.08, "HSE06": 0.69, "DD-PBE0": 1.27, "HISS": 0.94, "HSE06, relaxed": 0.84}}, "correlation_energy_U,_the_second_electron's_level_less_the_first's_eV": {"r²SCAN": -1.19, "HSE06": -1.77, "DD-PBE0": -1.9, "HISS": -2.2, "HSE06, relaxed": -1.53}, "stablest_of_these_charges_at_the_conduction_edge,_before_any_hop": {"r²SCAN": "−2", "HSE06": "−2", "DD-PBE0": "−2", "HISS": "−2", "HSE06, relaxed": "−2"}, "those_methods_agree_on_it": true, "notes": ["At charge −2, this is the form into which it settled while its hops were searched, 0.34 eV under the first search's lowest in r²SCAN.", "At charge −2, the film doesn't go back once the defect is undone, but in r²SCAN stays 0.45 eV over where it began.", "At charge −1, r²SCAN's search also reached a form that is 0.61 eV lower, but isn't counted, as it traps its charge on other atoms."], "note_on_the_runs": "A run of rough relaxations has up to four, with the time of all and the steps of the longest.", "run_times": ["rough r²SCAN relaxations of a search, in our DFT code, 51 runs (180 to 181 atoms): 154 to 1,961 s each on 4 vCPUs (AMD EPYC, AMD EPYC 9755, Intel Xeon).", "relaxations with a learned potential, and not DFT, 2 runs (181 atoms): 5 to 6 s each on one shared H100.", "r²SCAN relaxation and single point, in our DFT code, 9 runs (180 to 181 atoms): 214 to 702 s each on 8 vCPUs (AMD EPYC, AMD EPYC 9755, Intel Xeon, Intel Xeon 6975P-C).", "single points in HSE06, DD-PBE0, HISS, with the search for lower states, in our DFT code, 6 runs (180 to 181 atoms): 39 to 121 s each on one H100.", "HSE06 relaxation and single point, in our DFT code, 8 runs (180 to 181 atoms): 21 to 74 s each on one H100.", "r²SCAN force constants by finite differences, in our DFT code, 4 runs (180 to 181 atoms): 302 to 409 s each on 8 vCPUs (AMD EPYC, AMD EPYC 9755, Intel Xeon).", "the molecule O₂ in each method, in our DFT code (2 atoms): 52 s on one H200.", "rough r²SCAN relaxations of a search, in our DFT code (180 atoms): 34 s on 8 vCPUs (AMD EPYC).", "single points in r²SCAN, HSE06, DD-PBE0, HISS, with the search for lower states, in our DFT code (180 atoms): 133 s on one H100.", "single points in HSE06, with the search for lower states, in our DFT code (180 atoms): 40 s on one H100."]}